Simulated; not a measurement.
{"formula": "NaTl2VCl6", "space_group": "C2/m", "property": "relaxed structure and formation energy", "method": {"name": "r²SCAN+U+rVV10 (U = 1 eV on V)", "program": "our DFT code", "known_error": "On oxides and halides with a U in our tests, it missed measured formation enthalpies by 0.03 eV per atom and volumes by 2% on average. Its competing phases and elements may have used any of our builds. Put on one zero, their energies agreed within 0.13 meV per atom in nine of ten, but about one magnetic run in fifty ended in another state."}, "notes": ["A learned potential took the relaxation's first steps, and DFT finished it. No distortion of lower symmetry was looked for, except any that an order of spins or orbitals brings, so the crystal may be unstable against one.", "The values with spin–orbit coupling rest on a further run, with no atom moved and the spins started along c. All the others leave it out. In our tests on six compounds, our DFT code and VASP differed by 0.01 eV per atom on average in the coupling's effect on the formation energy.", "The hull is built from a list of measured and predicted phases of these elements, in the same method. Most of those were relaxed by a learned potential and then loosely by DFT, which in a few left the potential's cell as it was.", "The energies of the metals with a U, and of O₂, F₂ and Cl₂, each have a shift that is fitted to measured formation enthalpies.", "A label such as Cl1 counts that element's sites, in the structure's order.", "The formation energy is relative to bcc Na, hcp Tl, V's fitted energy and Cl₂'s fitted energy.", "Its gap is called direct or indirect in the zone of the magnetic cell, which is twice as large as the crystal's primitive cell and folds its bands.", "In our tests on five chlorides and bromides, the gap in r²SCAN with a U was up to 1.5 eV too narrow.", "r²SCAN+U+rVV10 can choose the wrong magnetic order, or give one to a crystal that really has none.", "With a U, an order of the d orbitals can distort a crystal far more than it really does."], "caution": "Some of these results are doubtful; see the notes after them.", "structure": {"cell": {"a": 11.993, "b": 6.884, "c": 6.526, "beta": 90.65}, "sites": [["Na", "2a", 0, 0, 0], ["Tl", "4i", 0.3326, 0, 0.6712], ["V", "2c", 0, 0, 0.5], ["Cl", "4i", 0.1633, 0, 0.2893], ["Cl", "8j", 0.0813, 0.2453, 0.7127]], "relaxed_in": "r²SCAN+U+rVV10 (U = 1 eV on V)", "before_relaxation": {"source": "a calculated one, made by putting other elements into a structure from the Materials Project or the Crystallography Open Database and relaxing it with the learned potential PET-OMat", "space_group": "P-3m1", "cell": {"a": 7.222, "c": 6.849}, "sites": [["Na", "1a", 0, 0, 0], ["Tl", "2d", "1/3", "2/3", 0.3709], ["V", "1b", 0, 0, 0.5], ["Cl", "6i", 0.1562, 0.8438, 0.7035]]}}, "values": {"formation_energy_eV_per_atom": -1.49, "energy_above_hull_meV_per_atom": 19, "band_gap_eV": 1.52, "gap_is_direct": false, "least_direct_gap_eV": 1.63, "density_g_per_cm3": 4.29, "volume_Å3_per_atom": 26.94, "magnetic_order": "antiferromagnetic", "kind_of_order_is_decided_in_this_method": true, "net_moment_μB_per_formula_unit": 0.0, "formation_energy_with_spin_orbit_eV_per_atom": -1.451, "band_gap_with_spin_orbit_eV": 1.51, "dimensions_of_bonding": 3, "is_polar": false, "nearest_neighbours_Å": {"V–Cl": 2.39, "Na–Cl": 2.7, "Tl–Cl": 3.2}, "neighbours": {"Na": "6 Cl (2 at 2.70 and 4 at 2.71 Å) [NaCl₆ octahedron, angles 77 to 103°]", "Tl": "9 Cl at 3.20 to 3.47 Å", "V": "6 Cl (4 at 2.39 and 2 at 2.41 Å) [VCl₆ octahedron]", "Cl1": "1 V at 2.41 Å, 1 Na at 2.70 Å and 3 Tl (1 at 3.20 and 2 at 3.45 Å)", "Cl2": "1 V at 2.39 Å, 1 Na at 2.71 Å and 3 Tl (1 at 3.24 and 2 at 3.47 Å)"}, "shortest_distances_of_other_pairs_Å": {"Na–V": 3.26}, "lowest_mixture_of_other_formulas": [{"formula": "Tl3V2Cl9", "space_group": "P6_3/mmc", "share_of_atoms": 0.7, "formation_energy_eV_per_atom": -1.391, "structure_is_by_analogy": true}, {"formula": "NaCl", "space_group": "Fm-3m", "share_of_atoms": 0.2, "formation_energy_eV_per_atom": -2.091, "structure_is_from": "the Materials Project"}, {"formula": "TlCl", "space_group": "Pm-3m", "share_of_atoms": 0.1, "formation_energy_eV_per_atom": -1.158, "structure_is_from": "the Materials Project"}], "energy_above_that_mixture_meV_per_atom": 18}, "notes_on_the_results": {"notes": ["The crystal's relaxation began in space group P-3m1 with 10 atoms in the primitive cell, and didn't keep that symmetry.", "Through its 6 Cl, Na shares faces with 2 V, edges with 6 Tl, and corners with 6 Tl. Through its 9 Cl, Tl shares faces with 3 Tl and 3 V, edges with 3 Na, and corners with 3 Na and 6 Tl. Through its 6 Cl, V shares faces with 2 Na and 6 Tl.", "The crystal lies 19 meV per atom above another structure of this formula, one from Alexandria in space group R-3. That structure has a formation energy of −1.508 eV per atom and 25.1 Å³ per atom, and is listed with 10 atoms in its primitive cell. On its own mesh of k-points, that structure's gap is 1.4 eV in r²SCAN+U+rVV10 (a full calculation may find another magnetic order, and a gap that differs by about 1 eV).", "Occupations of the d shells' natural orbitals, out of 1 for each spin, with U = 1 eV on V: V, majority 0.99 × 2, 0.30, 0.28, 0.13 and minority 0.24, 0.23, 0.09, 0.07 × 2.", "The electrons with a U may settle in several states, and this is the lowest that a search found in this cell. The orbitals with a U have less symmetry than the starting structure, and the atoms were free to follow."]}, "run_times": {"relaxation_and_ground_state": ["Our DFT code, r²SCAN+U+rVV10 single point (10 atoms, 48 k-points, spin-polarised): 49 s on 4 vCPUs (Intel Xeon).", "Our DFT code, r²SCAN+U+rVV10 search for the lowest filling of the orbitals, 3 runs (spin-polarised, light settings): from 38 s (20 atoms, 12 k-points) to 2.1 min (10 atoms, 9 k-points) on 4 vCPUs, summing to 4.6 min.", "Our DFT code, r²SCAN+U+rVV10 single point, 14 runs: from 7 s (10 atoms, 24 k-points, light settings) to 25 s (10 atoms, 48 k-points, spin-polarised) on 4 vCPUs, summing to 4.0 min.", "Our DFT code, r²SCAN+U+rVV10 single point, 6 runs (20 atoms, spin-polarised, light settings): from 7 s (15 k-points) to 13 s (18 k-points) on 16 vCPUs (AMD EPYC), summing to 60 s.", "Our DFT code, r²SCAN+U+rVV10 relaxation, 6 runs (spin-polarised): from 10 s (10 atoms, 36 k-points, 2 steps) to 30 s (20 atoms, 96 k-points, 2 steps) on 16 vCPUs (AMD EPYC), summing to 2.2 min.", "Our DFT code, r²SCAN+U+rVV10 single point with band energies, 3 runs (20 atoms, spin-polarised): from 15 s (18 k-points, bands at 11 k-points) to 38 s (96 k-points, bands at 46 k-points) on 16 vCPUs (AMD EPYC), summing to 83 s.", "Our DFT code, r²SCAN+U+rVV10+SOC single point with band energies (20 atoms, 18 k-points, bands at 11 k-points): 36 s on 16 vCPUs (AMD EPYC).", "Together these used 2.0 vCPU-hours."]}}